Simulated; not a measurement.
{"formula": "CaNi2O(PO4)2", "space_group": "Pnma", "property": "band gap", "method": {"name": "HSE06, without phonons or spin–orbit coupling", "program": "dft", "known_error": "In our tests HSE06 and r²SCAN disagreed on which magnets are half-metals, as on Co₂MnSi and Co₂FeSi, and we have no test of one spin's gap against measurement."}, "notes": ["HSE06 exaggerates a metal's splitting of the spins, and can make a half-metal of one that really has no such gap, or no moments.", "The calculation keeps the crystal's symmetry, so it could miss a gap that needs orbitals or charges to order, or atoms to pair.", "The remaining notes are on the crystal's structure and ground state.", "r²SCAN+U can choose the wrong magnetic order, or give one to a crystal that really has none."], "caution": "The crystal's structure or ground state is in some doubt; see the notes after the results.", "structure": {"cell": {"a": 13.634, "b": 6.451, "c": 7.208}, "sites": [["Ca", "4c", 0.2109, 0.25, 0.1185], ["Ni", "4a", 0, 0, 0], ["Ni", "4c", 0.1181, 0.25, 0.6565], ["P", "4c", 0.303, 0.25, 0.5947], ["P", "4c", 0.4382, 0.25, 0.1337], ["O", "4c", -0.0058, 0.25, 0.548], ["O", "4c", 0.0548, 0.25, 0.8819], ["O", "4c", 0.2176, 0.25, 0.452], ["O", "4c", 0.2435, 0.25, 0.779], ["O", "4c", 0.5068, 0.25, 0.304], ["O", "8d", 0.1339, 0.557, 0.0804], ["O", "8d", 0.1333, 0.5643, 0.6445]], "relaxed_in": "r²SCAN+U (U = 2.4 eV on Ni)", "starting_structure": "a calculated one from the Materials Project"}, "values": {"band_gap_eV": 0.0, "gap_of_one_spin_eV": 3.63, "sizes_of_the_largest_moments_within_atomic_spheres_μB": {"Ni": 1.32, "O": 0.28}}, "ground_state": {"method": "r²SCAN+U", "program": "dft", "energy_above_hull_meV_per_atom": 85, "band_gap_eV": 0.0, "magnetic_order": "ferromagnetic", "kind_of_order_is_decided_in_this_method": false}, "notes_on_the_results": {"notes": ["It is a half-metal in HSE06: the minority spin has a gap of 3.63 eV, with the Fermi level about 0.7 eV above the gap's lower edge.", "In r²SCAN+U it is a half-metal too.", "The remaining notes are on the crystal's structure and ground state.", "The magnetic order is undecided, since the lowest states are too close to rank with confidence.", "The ground state's Fermi level lies about 1.2 eV below a gap of about 1.2 eV, with 8 holes between them for every 56 atoms.", "The crystal comes out as a metal with its U, which suits insulators: a U favours moments, and an order of charges or orbitals that would open a gap can be missed."]}, "run_times": {"this_property": ["HSE06 single point with band energies, 2 runs (56 atoms, 18 k-points, bands at 11 k-points, spin-polarised): 4.8 to 4.9 min each on 32 vCPUs (Intel Xeon).", "PBEsol+U single point, 2 runs (56 atoms, 4 k-points, spin-polarised): 21 s each on 4 vCPUs (Intel Xeon).", "PBEsol+U search for the lowest filling of the orbitals (56 atoms, 4 k-points, spin-polarised, light settings): 4.2 min on 4 vCPUs (Intel Xeon).", "Together these used 5.5 vCPU-hours."]}}